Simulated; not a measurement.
{"property": "binding energies and charge levels of a defect pair", "host": "wurtzite GaN", "formula": "GaN", "space_group": "P6_3mc", "defect": "As on a site of N next to Ca on a site of Ga", "symbol": "As_N–Ca_Ga", "method": "The defects' values and the gaps are calculated by DFT, and not measured. The main ones are the hybrid HSE06's, with r²SCAN's beside them where those were obtained. The program is the DFT code, a plane-wave PAW code, at 420 eV, with one mean-value k-point in each supercell. In every functional the cell is held at r²SCAN's lattice, and the host's sites and the distances between them are r²SCAN's. At each charge r²SCAN relaxed many starts in the small cell (sites, bonds made or broken, spins and random moves), and the best of those in the main cell. HSE06 then relaxed the best few at the charges that might be stable, with further starts where a carrier might settle on one atom. Charged cells have Kumagai and Oba's correction (Phys. Rev. B 89, 195205), by our own code, with the static permittivity. Band edges are the perfect crystal's in the same functional, a hybrid's from a coarse mesh plus r²SCAN's change to a fine one, and they aren't shifted to the measured gap. As a check of the size, r²SCAN's lowest structures were relaxed again in the large cell. There is no spin–orbit coupling, dispersion term or vibrational energy. Each run's spin is collinear and fixed. Open shells with no net spin were tried only on dangling bonds in a covalent crystal, or where some moments had turned over by themselves. Holes on separate anions were mostly tried only with parallel spins, so their net spin is undecided.", "known_error": "Against 60 measured levels of pairs, most of them in Si and none a deep one in an oxide, this method's HSE06 missed by 0.09 eV on average and by at most 0.42, so close levels or spins may be in the wrong order, and 14 of the 60 came out metastable or at or beyond a band's edge. Against 18 measured binding energies HSE06 missed by 0.21 eV on average and by at most 0.74, nearly always binding too strongly. Other functionals' values weren't checked against measurements. Levels in wide-gap oxides and nitrides are probably less sure, since they move with the share of exact exchange. The large cell moved about 95% of r²SCAN's levels and bindings by 0.09 eV or less, though it tends to move a layered host's further. Searching 61 defects again, with three times the random moves, found a lower state in HSE06 for 5 of them, by 0.2 to 0.5 eV, and at 7 of 183 stable charges.", "definitions": "The two parts are nearest neighbours of their kinds of site, and an interstitial lies beside its partner or on an atom beside it. A binding energy is the separate parts' energy less the pair's, so it's positive where they attract. At a fixed charge the parts share it in the cheapest way that their counted states allow, which may leave a hole (h⁺) or an electron (e⁻) to the crystal. At a given Fermi level each has its own stable charge, and electrons come and go at that level. A neutral defect is the lowest of its neutral state and its charged ones with their carriers given to the crystal, at the band's edge or self-trapped. Each charge has the lowest sites, shape and spin that were found for it, so a level may join states on unlike sites. Levels are thermodynamic. Stable charges, structures and unlabelled values are HSE06's. A level at or just beyond an edge is of a localised state, and may lie inside the real gap, above all where HSE06's is too narrow. Another functional's values are for the same charges, from its own valence band, and may lie outside its own gap. They're left out where no such state was obtained in it, or its lowest isn't counted. A state isn't counted if a carrier has over 30% of its weight spread on the far half of the atoms, so shallow, hydrogen-like levels are missing, and such a donor or acceptor shows as charged across the gap. Nor is one in which the host breaks down at an extreme charge, by joining its anions with more holes than the parts bring or by further atoms leaving their sites, though most that have a milder charge's shape do count, as do most pairs with v_O at +2. Such states weren't searched in full. A state's energy is its cell's less the perfect cell's, with its electrons exchanged at the valence band's top and no reservoir for its atoms. Its nearest atoms are in Å from its middle. An atom's moment is the spin in its share of the cell, which can be a neighbour's dangling bond's. A small v is a vacancy.", "notes_with_values_in_HSE06_unless_they_name_another_method": ["Some of these results are doubtful; see the notes after them."], "band_gap_eV": {"HSE06": 3.2, "r2SCAN": 2.35}, "binding_energies": {"at_fixed_charge": [{"reaction": "As_N(+1) + Ca_Ga(+1) + 2 h⁺ → As_N–Ca_Ga(+4)", "binding_eV": {"HSE06": 1.76}}, {"reaction": "As_N(+1) + Ca_Ga(+1) + h⁺ → As_N–Ca_Ga(+3)", "binding_eV": {"HSE06": 1.59}}, {"reaction": "As_N(+1) + Ca_Ga(+1) → As_N–Ca_Ga(+2)", "binding_eV": {"HSE06": 1.19}}, {"reaction": "As_N(+1) + Ca_Ga(0) → As_N–Ca_Ga(+1)", "binding_eV": {"HSE06": 0.69, "r2SCAN": 0.29, "r2SCAN_in_the_large_cell": 0.32}}, {"reaction": "As_N(0) + Ca_Ga(0) → As_N–Ca_Ga(0)", "binding_eV": {"HSE06": 0.39, "r2SCAN": 0.27, "r2SCAN_in_the_large_cell": 0.29}}, {"reaction": "As_N(0) + Ca_Ga(-1) → As_N–Ca_Ga(-1)", "binding_eV": {"HSE06": -0.41, "r2SCAN": -0.39, "r2SCAN_in_the_large_cell": -0.37}}], "by_fermi_level_in_HSE06": [{"fermi_level": "the valence band's top", "reaction": "As_N(+1) + Ca_Ga(+1) → As_N–Ca_Ga(+4) + 2 e⁻", "binding_eV": {"HSE06": 1.76}}, {"fermi_level": "mid-gap", "reaction": "As_N(0) + Ca_Ga(-1) → As_N–Ca_Ga(-1)", "binding_eV": {"HSE06": -0.41}}, {"fermi_level": "the conduction band's bottom", "reaction": "As_N(0) + Ca_Ga(-1) → As_N–Ca_Ga(-1)", "binding_eV": {"HSE06": -0.41}}], "between_neutral_defects_in_HSE06": {"binding_eV": {"HSE06": 0.39}, "with_their_carriers_in_the_crystal": []}, "further_apart_in_r2SCAN": {"charge": -1, "about": "Some pairings beyond nearest neighbours, on the nearest pair's kinds of site, each relaxed once at its spin, with no search. A negative energy means that it's bound more strongly.", "pairings": [{"sites_apart_Å": 3.23, "energy_above_the_nearest_pair_eV": {"r2SCAN": -1.14}}, {"sites_apart_Å": 3.73, "energy_above_the_nearest_pair_eV": {"r2SCAN": -0.65}}, {"sites_apart_Å": 3.74, "energy_above_the_nearest_pair_eV": {"r2SCAN": -0.55}}, {"sites_apart_Å": 3.74, "energy_above_the_nearest_pair_eV": {"r2SCAN": -0.52}}, {"sites_apart_Å": 4.54, "energy_above_the_nearest_pair_eV": {"r2SCAN": -0.31}}, {"sites_apart_Å": 4.54, "energy_above_the_nearest_pair_eV": {"r2SCAN": -0.29}}]}}, "stable_charges_in_HSE06": [4, 3, 2, 1, 0, -1], "charge_transition_levels": [{"transition": "(+4/+3)", "above_valence_band_eV": {"HSE06": 0.17, "r2SCAN": -0.36, "r2SCAN_in_the_large_cell": -0.34}, "below_conduction_band_in_HSE06_eV": 3.03}, {"transition": "(+3/+2)", "above_valence_band_eV": {"HSE06": 0.4, "r2SCAN": -0.25, "r2SCAN_in_the_large_cell": -0.25}, "below_conduction_band_in_HSE06_eV": 2.8}, {"transition": "(+2/+1)", "above_valence_band_eV": {"HSE06": 0.52, "r2SCAN": 0.04, "r2SCAN_in_the_large_cell": 0.04}, "below_conduction_band_in_HSE06_eV": 2.67}, {"transition": "(+1/0)", "above_valence_band_eV": {"HSE06": 0.7, "r2SCAN": 0.09, "r2SCAN_in_the_large_cell": 0.08}, "below_conduction_band_in_HSE06_eV": 2.49}, {"transition": "(0/-1)", "above_valence_band_eV": {"HSE06": 1.29, "r2SCAN": 0.82, "r2SCAN_in_the_large_cell": 0.82}, "below_conduction_band_in_HSE06_eV": 1.91}], "parts_alone": {"As_N": {"stable_charges_in_HSE06": [1, 0], "charge_transition_levels": [{"transition": "(+1/0)", "above_valence_band_eV": {"HSE06": 0.4, "r2SCAN": 0.06, "r2SCAN_in_the_large_cell": 0.05}, "below_conduction_band_in_HSE06_eV": 2.79}]}, "Ca_Ga": {"stable_charges_in_HSE06": [1, 0, -1], "charge_transition_levels": [{"transition": "(+1/0)", "above_valence_band_eV": {"HSE06": 0.03}, "below_conduction_band_in_HSE06_eV": 3.17}, {"transition": "(0/-1)", "above_valence_band_eV": {"HSE06": 0.49, "r2SCAN": 0.16, "r2SCAN_in_the_large_cell": 0.16}, "below_conduction_band_in_HSE06_eV": 2.71}]}}, "states": [{"method": "HSE06", "charge": 4, "stable_for_fermi_levels_eV": [0.0, 0.17], "net_spin_μB": 1, "structure": "One As lies between the sites, with 2 N at 1.87 to 1.88 Å, 1 Ga at 2.55 Å and 1 Ca at 2.61 Å. One Ca lies between the sites, with 6 N at 2.16 to 2.55 Å, 4 Ga at 2.57 to 2.75 Å and 1 As at 2.61 Å. A 4-fold site of N is empty, 1.08 Å from the As and 3.58 Å from the Ca. A 4-fold site of Ga is empty, 1.01 Å from the As and 1.63 Å from the Ca. The two empty sites are 1.95 Å apart. Those two atoms are 2.61 Å apart. Of the host's other atoms, these have drawn apart: Ga–N from 1.95 to 3.04 Å and N–Ga from 1.95 to 2.99 Å. Its largest moments, in μB, are 0.42 on As, 0.13 on N and 0.10 on Ga.", "energy_eV": {"HSE06": -2503.941}, "of_which_Kumagai_Oba_correction_eV": 2.877, "nearest_atoms": ["As -0.43 -0.23 -0.49", "Ca 1.54 0.88 0.80", "N 1.33 -0.87 -0.62", "N -0.07 1.61 -0.62", "N 0.23 0.13 2.34", "Ga -3.23 0.28 0.29", "Ga -1.36 -2.95 0.30", "Ga -1.34 -0.77 -2.82", "N 3.42 0.14 2.10", "N 1.83 2.89 2.10", "N 3.46 2.00 -0.45", "Ga 3.99 0.31 0.28", "Ga 2.23 3.30 0.27"], "next_state_found": {"method": "HSE06", "higher_by_eV": {"HSE06": 0.14}, "net_spin_μB": 1, "structure": "One Ca lies between the sites, with 6 N at 2.22 to 2.40 Å, 4 Ga at 2.43 to 2.82 Å and 1 As at 2.56 Å. One As lies 0.90 Å from a 4-fold site of Ga, with 2 N at 1.84 to 2.01 Å, 1 Ca at 2.56 Å and 1 Ga at 2.60 Å. A 4-fold site of N is empty, 3.66 Å from the Ca and 1.18 Å from the As. Those two atoms are 2.56 Å apart. Of the host's other atoms, these have drawn apart: Ga–N from 1.95 to 3.17 Å. Its largest moments, in μB, are 0.44 on As and 0.15 on N."}}, {"method": "HSE06", "charge": 3, "stable_for_fermi_levels_eV": [0.17, 0.4], "net_spin_μB": 0, "structure": "One Ca lies between the sites, with 6 N at 2.20 to 2.48 Å, 4 Ga at 2.46 to 2.83 Å and 1 As at 2.59 Å. One As lies between the sites, with 2 N at 1.89 to 2.11 Å, 1 Ga at 2.40 Å and 1 Ca at 2.59 Å. A 4-fold site of N is empty, 3.52 Å from the Ca and 1.04 Å from the As. A 4-fold site of Ga is empty, 1.57 Å from the Ca and 1.06 Å from the As. The two empty sites are 1.95 Å apart. Those two atoms are 2.59 Å apart. Of the host's other atoms, these have drawn apart: Ga–N from 1.95 to 3.17 Å.", "energy_eV": {"HSE06": -2503.771}, "of_which_Kumagai_Oba_correction_eV": 1.725, "nearest_atoms": ["Ca 1.56 0.99 0.51", "As -0.46 -0.55 -0.02", "N 1.29 -0.90 -0.64", "N 0.10 0.06 1.91", "Ga -3.09 0.41 0.15", "N 0.33 2.42 -0.63", "Ga -1.30 -2.78 0.24", "Ga -1.33 -0.62 -2.89", "N 3.45 2.12 -0.54", "Ga 1.86 3.37 -0.01", "N 3.40 0.24 1.98", "N 1.81 2.98 1.97", "Ga 4.04 0.45 0.18"], "next_state_found": {"method": "HSE06", "higher_by_eV": {"HSE06": 0.03}, "net_spin_μB": 0, "structure": "One As lies 0.97 Å from a 4-fold site of N, with 2 N at 1.95 Å, 1 Ga at 2.38 Å and 1 Ca at 2.62 Å. One Ca lies between the sites, with 6 N at 2.14 to 2.66 Å, 4 Ga at 2.60 to 2.74 Å and 1 As at 2.62 Å. A 4-fold site of Ga is empty, 1.13 Å from the As and 1.51 Å from the Ca. Those two atoms are 2.62 Å apart. Of the host's other atoms, these have drawn apart: Ga–N from 1.95 to 2.95 Å and N–Ga from 1.95 to 2.91 Å."}}, {"method": "HSE06", "charge": 2, "stable_for_fermi_levels_eV": [0.4, 0.52], "net_spin_μB": 1, "structure": "One As lies 0.69 Å from a 4-fold site of N, with 1 N at 1.87 Å and 2 Ga at 2.35 to 2.38 Å. One Ca lies between the sites, with 6 N at 2.17 to 2.65 Å, 3 Ga at 2.55 to 2.79 Å and 1 As at 2.76 Å. A 4-fold site of Ga is empty, 1.44 Å from the As and 1.36 Å from the Ca. Those two atoms are 2.76 Å apart. Of the host's other atoms, these have drawn apart: Ga–N from 1.95 to 3.26 Å. Its largest moments, in μB, are 0.44 on As and 0.11 on N.", "energy_eV": {"HSE06": -2503.369}, "of_which_Kumagai_Oba_correction_eV": 0.833, "nearest_atoms": ["As -0.97 -0.81 -0.59", "Ca 1.05 0.70 0.53", "N 0.87 -1.08 -0.79", "N -0.09 0.09 2.28", "N -0.02 2.21 -0.67", "Ga -1.65 -2.92 0.20", "Ga -1.64 -0.74 -2.87", "Ga 1.52 3.15 -0.01", "N 3.09 0.10 1.98", "N 1.49 2.85 1.97", "N 3.10 1.97 -0.57", "Ga 3.65 0.32 0.17"], "next_state_found": {"method": "HSE06", "higher_by_eV": {"HSE06": 0.35}, "net_spin_μB": 1, "structure": "One Ca lies on a 4-fold site of Ga, with 3 N at 2.21 to 2.24 Å and 1 As at 2.77 Å. One As lies between the sites, with 1 N at 1.94 Å and 3 Ga at 2.33 to 2.39 Å. A 4-fold site of N is empty, 1.74 Å from the Ca and 1.04 Å from the As. Those two atoms are 2.77 Å apart. Of the host's other atoms, these have drawn apart: Ga–N from 1.95 to 2.54 Å. Its largest moments, in μB, are 0.37 on As and 0.22 on N."}}, {"method": "HSE06", "charge": 1, "stable_for_fermi_levels_eV": [0.52, 0.7], "net_spin_μB": 0, "structure": "One Ca lies on a 4-fold site of Ga, with 3 N at 2.20 to 2.23 Å and 1 As at 2.67 Å. One As lies 0.86 Å from a 4-fold site of N, with 1 N at 2.00 Å, 3 Ga at 2.23 to 2.34 Å and 1 Ca at 2.67 Å. Those two atoms are 2.67 Å apart.", "energy_eV": {"HSE06": -2502.846}, "of_which_Kumagai_Oba_correction_eV": 0.291, "nearest_atoms": ["Ca -1.16 0.55 0.36", "As 1.16 -0.55 -0.36", "N 3.15 -0.43 -0.26", "N -1.22 2.67 -0.26", "N -3.02 -0.45 -0.27", "Ga 2.16 1.07 0.80", "N -1.22 0.58 2.59", "Ga 0.38 -2.51 0.61", "Ga 0.39 -0.31 -2.56"], "next_state_found": {"method": "HSE06", "higher_by_eV": {"HSE06": 0.16}, "net_spin_μB": 0, "structure": "One Ca lies between the sites, with 6 N at 2.17 to 2.78 Å, 3 Ga at 2.57 to 2.76 Å and 1 As at 2.70 Å. One As lies 0.62 Å from a 4-fold site of N, with 1 N at 2.01 Å, 3 Ga at 2.31 to 2.59 Å and 1 Ca at 2.70 Å. A 4-fold site of Ga is empty, 1.25 Å from the Ca and 1.46 Å from the As. Those two atoms are 2.70 Å apart. Of the host's other atoms, these have drawn apart: Ga–N from 1.95 to 3.00 Å."}}, {"method": "HSE06", "charge": 0, "stable_for_fermi_levels_eV": [0.7, 1.29], "net_spin_μB": 1, "structure": "One As lies on a 4-fold site of N, with 3 Ga at 2.28 Å and 1 Ca at 2.63 Å. One Ca lies 0.62 Å from a 4-fold site of Ga, with 4 N at 2.18 to 2.50 Å, 1 As at 2.63 Å and 3 Ga at 2.83 Å. Those two atoms are 2.63 Å apart. Its largest moments, in μB, are 0.60 on As and 0.10 on Ca.", "energy_eV": {"HSE06": -2502.142}, "of_which_Kumagai_Oba_correction_eV": 0, "nearest_atoms": ["As -0.01 0.00 1.32", "Ca 0.01 0.00 -1.32", "N 1.89 -1.09 -1.45", "N 0.00 2.18 -1.44", "N -1.89 -1.08 -1.45", "Ga -1.91 -1.09 1.95", "Ga 0.00 2.19 1.96", "Ga 1.90 -1.09 1.95", "N 0.01 0.01 -3.82"], "next_state_found": {"method": "HSE06", "higher_by_eV": {"HSE06": 0.12}, "net_spin_μB": 1, "structure": "One Ca lies 0.92 Å from a 4-fold site of Ga, with 6 N at 2.18 to 2.93 Å, 2 Ga at 2.68 to 2.69 Å and 1 As at 2.72 Å. One As lies on a 4-fold site of N, with 3 Ga at 2.30 to 2.31 Å and 1 Ca at 2.72 Å. Those two atoms are 2.72 Å apart. Its largest moments, in μB, are 0.57 on As."}}, {"method": "HSE06", "charge": -1, "stable_for_fermi_levels_eV": [1.29, 3.2], "net_spin_μB": 0, "structure": "One As lies on a 4-fold site of N, with 3 Ga at 2.25 Å and 1 Ca at 2.54 Å. One Ca lies 0.71 Å from a 4-fold site of Ga, with 4 N at 2.20 to 2.46 Å, 1 As at 2.54 Å and 3 Ga at 2.79 to 2.80 Å. Those two atoms are 2.54 Å apart.", "energy_eV": {"HSE06": -2500.855}, "of_which_Kumagai_Oba_correction_eV": 0.032, "nearest_atoms": ["As -0.01 0.00 1.27", "Ca 0.01 0.00 -1.27", "N 1.91 -1.10 -1.36", "N 0.01 2.20 -1.36", "N -1.91 -1.09 -1.37", "Ga -1.82 -1.04 2.11", "Ga 0.00 2.09 2.11", "Ga 1.81 -1.04 2.11", "N 0.01 0.01 -3.73"], "next_state_found": {"method": "HSE06", "higher_by_eV": {"HSE06": 0.07}, "net_spin_μB": 0, "structure": "One As lies on a 4-fold site of N, with 3 Ga at 2.26 to 2.27 Å and 1 Ca at 2.58 Å. One Ca lies 0.89 Å from a 4-fold site of Ga, with 5 N at 2.20 to 2.95 Å, 1 As at 2.58 Å and 2 Ga at 2.71 Å. Those two atoms are 2.58 Å apart."}}], "search": {"charges_tried": [-3, -2, -1, 0, 1, 2, 3, 4, 5], "r2SCAN_relaxations_in_the_small_cell": 504, "r2SCAN_relaxations_in_the_main_cell": 59, "HSE06_relaxations": 43}, "host_crystal": {"lattice": "relaxed in r²SCAN", "primitive_cell_Å": ["3.1830 0.0000 0.0000", "-1.5915 2.7566 0.0000", "0.0000 0.0000 5.1833"], "atoms_Å": ["Ga 0.0000 1.8377 0.0001", "Ga 1.5915 0.9189 2.5917", "N 0.0000 1.8377 1.9530", "N 1.5915 0.9189 4.5447"], "static_permittivity_in_r2SCAN_xx_yy_zz": [9.6, 9.6, 10.6], "supercells": {"small": {"atoms": 72, "nearest_image_Å": 9.9}, "main": {"atoms": 156, "nearest_image_Å": 12.6, "matrix": [[3, -1, 1], [-2, -3, 2], [1, -2, -2]], "k_point": [0.23, 0.27, 0.25]}, "large": {"atoms": 312, "nearest_image_Å": 16.4}}}, "notes_on_the_results": {"notes_with_values_in_HSE06_unless_they_name_another_method": ["As_N–Ca_Ga(+4) is metastable: in r²SCAN the same atoms are 1.56 eV lower as another defect, which isn't counted and wasn't itself searched. There: One Ga lies between the sites, with 4 N at 1.86 to 2.03 Å, 3 Ga at 2.55 to 2.61 Å and 1 Ca at 2.56 Å. One As lies on a 4-fold site of Ga, with 3 N at 1.90 to 1.92 Å. One Ca lies between the sites, with 4 N at 2.41 to 2.52 Å, 6 Ga at 2.56 to 3.08 Å and 1 As at 2.97 Å. A 4-fold site of Ga is empty, 1.10 Å from the Ga, 3.06 Å from the As and 1.57 Å from the Ca. A 4-fold site of N is empty, 3.05 Å from the Ga, 1.80 Å from the As and 1.21 Å from the Ca. The two empty sites are 1.95 Å apart. Its largest moments, in μB, are 0.35 on Ga and 0.19 on Ca.", "As_N–Ca_Ga(+4) has a charge correction of 2.9 eV, so its energy is less sure.", "As_N–Ca_Ga(+4) fits a point charge poorly, so its correction may be off by 0.2 eV, by a rough estimate.", "In HSE06, for Fermi levels from 0.00 to 0.12 eV, the atoms of As_N–Ca_Ga are lowest at the charge +5, by up to 0.26 eV, with an atom on or near another's site. That is taken as another defect and isn't counted, so the charges that are given as stable there are only metastable. There: One As lies 0.64 Å from a 4-fold site of Ga, with 3 N at 1.86 to 2.07 Å and 1 Ca at 2.50 Å. One Ca lies between the sites, with 6 N at 2.22 to 2.37 Å, 4 Ga at 2.49 to 2.79 Å and 1 As at 2.50 Å. A 4-fold site of N is empty, 1.31 Å from the As and 3.80 Å from the Ca. Those two atoms are 2.50 Å apart. Of the host's other atoms, these have drawn apart: Ga–N from 1.95 to 3.09 Å and N–Ga from 1.95 to 3.01 Å.", "As_N–Ca_Ga(+4) has a state in which atoms of the host have joined or left their sites to take the further holes, which isn't counted. It would lie under the less positive charges for a Fermi level below 0.31 eV. The state that is given lies 0.14 eV above it."]}, "run_times": ["search of many r²SCAN relaxations, four at a time, in the small cell, 12 runs (72 atoms): 424 to 2,608 s each on 16 vCPUs (AMD EPYC, Intel Xeon).", "r²SCAN relaxation, in the main cell, 66 runs: 49 to 320 s each on 8 vCPUs (AMD EPYC).", "HSE06 band edges, in the primitive cell (4 atoms): 11 s on 32 vCPUs (AMD EPYC).", "r²SCAN band edges, in the primitive cell, 2 runs (4 atoms): 6 to 9 s each on 32 vCPUs (AMD EPYC).", "HSE06 relaxation, in the main cell, 44 runs: 6 to 25 s each on one H100.", "r²SCAN relaxation, in the large cell: 58 s on 32 vCPUs (AMD EPYC).", "r²SCAN relaxation, in the large cell, 6 runs: 6 to 18 s each on one H100."]}